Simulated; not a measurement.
{"formula": "Fe4Ni15Ir", "space_group": "P4/mmm", "property": "Mössbauer parameters", "of": {"nucleus": "193Ir"}, "method": {"name": "r²SCAN", "program": "dft", "known_error": "These runs use the DFT code's usual PAW data, as the ground state did."}, "notes": ["The hyperfine field rests on the calculated magnetic order, leaves out its orbital and dipolar parts, which can be as large, and isn't given as a value. It has hardly been tested at this nucleus, and may be several times off.", "Spin–orbit coupling is left out, which can move the gradients at and beside Ir. In our tests it moved some heavy elements' by next to nothing, and Bi's in Bi₂Se₃ by over half.", "The gradients are those of the magnetic state, whose order, uneven filling of the orbitals or slight distortion can give a site a gradient or an asymmetry that the structure's symmetry forbids.", "The remaining notes are on the crystal's structure and ground state.", "r²SCAN puts the magnetic metals Cr, Fe and Co too low in energy beside many of their compounds, so one that has been made can seem unstable, most of all where that element is among its competing phases.", "The magnetic orders were compared without spin–orbit coupling, which is strong on Ir, and can change which is lowest.", "r²SCAN can give a metal moments that are too large, or that the real one lacks, and can choose the wrong order."], "structure": {"cell": {"a": 3.531, "c": 17.675}, "sites": [["Fe", "2g", 0, 0, 0.2037], ["Fe", "2g", 0, 0, 0.4011], ["Ni", "1c", 0.5, 0.5, 0], ["Ni", "2e", 0, 0.5, 0.5], ["Ni", "2h", 0.5, 0.5, 0.2029], ["Ni", "2h", 0.5, 0.5, 0.4011], ["Ni", "4i", 0, 0.5, 0.1043], ["Ni", "4i", 0, 0.5, 0.3022], ["Ir", "1a", 0, 0, 0]], "relaxed_in": "r²SCAN", "starting_structure": "a calculated one from the Alexandria database"}, "values": {"sites": {"Ir": {"isomer_shift_mm_per_s": 0.77, "quadrupole_splitting_mm_per_s": -0.98, "Vzz_1e21_V_per_m2": -6.38, "asymmetry": 0, "Vzz_axis": "along c", "contact_hyperfine_field_T": null}}}, "ground_state": {"method": "r²SCAN", "program": "dft", "energy_above_hull_meV_per_atom": 16, "magnetic_order": "ferromagnetic"}, "notes_on_the_results": {"notes": ["The parameters are for atoms at rest. Velocities are for the γ ray of 73 keV. The splitting has the sign of eQVzz, for the ground level's tabulated quadrupole moment Q of +751 mb (Stone, IAEA, INDC(NDS)-0833, 2021).", "At Ir the calculation gives a contact hyperfine field of −49.2 T, counted as positive along the crystal's net spin moment.", "By Löwdin's projections in the DFT code, Ir's d orbitals hold 8.13 electrons, and dxy + dx²−y² − (dxz + dyz)/2 − dz² is −0.07, with z along the axis of Vzz. These counts move charge from anions to cations, so they compare only between sites with like neighbours, and to about 0.03 electron. A positive imbalance makes Vzz more positive, but uneven p orbitals, which aren't counted, often outweigh it.", "The isomer shift is against Ir metal, from the density at the nucleus by a straight line that is fitted to the measured shifts of 7 sites. So few sites make the known error itself unsure, and five of them are complex ions, which we calculated in salts of our own choice."]}, "run_times": {"this_property": ["r²SCAN single point with electric field gradients (20 atoms, 900 k-points, spin-polarised): 91 s on 16 vCPUs (Intel Xeon).", "r²SCAN single point with electric field gradients on a coarser k-mesh as a check (20 atoms, 392 k-points, spin-polarised): 5.5 min on 4 vCPUs (Intel Xeon).", "r²SCAN single point (20 atoms, 1,014 k-points, spin-polarised): 4.4 min on 16 vCPUs (Intel Xeon).", "Together these used 1.9 vCPU-hours."]}}